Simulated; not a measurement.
{"formula": "Sr4Pt3Ge", "space_group": "Pmm2", "property": "electric field gradients and quadrupole couplings", "method": {"name": "r²SCAN", "program": "dft", "known_error": "These runs use's own PAW data, which differ from the ground state's."}, "notes": ["The gradients are for atoms at rest. Vzz is the tensor's principal value of largest size. A coupling is the size of eQVzz/h, for the isotope's tabulated quadrupole moment Q (Stone, IAEA, INDC(NDS)-0833, 2021). A site's number counts its element's sites in the structure's order.", "Spin–orbit coupling is left out, which can move the gradients at and beside Pt. In our tests it moved some heavy elements' by next to nothing, and Bi's in Bi₂Se₃ by over half."], "caution": "Some of these results are doubtful; see the notes after them.", "values": {"sites": {"Sr1": {"Vzz_1e21_V_per_m2": -3.24, "asymmetry": 0.7, "isotope": "87Sr", "quadrupole_coupling_size_MHz": 23.9, "highest_NQR_line_MHz": 3.81}, "Sr2": {"Vzz_1e21_V_per_m2": 5.75, "asymmetry": 0.18, "isotope": "87Sr", "quadrupole_coupling_size_MHz": 42.4, "highest_NQR_line_MHz": 7.05}, "Sr3": {"Vzz_1e21_V_per_m2": -4.74, "asymmetry": 0.43, "isotope": "87Sr", "quadrupole_coupling_size_MHz": 34.9, "highest_NQR_line_MHz": 5.74}, "Sr4": {"Vzz_1e21_V_per_m2": -4.85, "asymmetry": 0.65, "isotope": "87Sr", "quadrupole_coupling_size_MHz": 35.7, "highest_NQR_line_MHz": 5.75}, "Pt1": {"Vzz_1e21_V_per_m2": 18.9, "asymmetry": 0.35, "Vzz_axis": "along a"}, "Pt2": {"Vzz_1e21_V_per_m2": 19.0, "asymmetry": 0.54, "Vzz_axis": "along a"}, "Pt3": {"Vzz_1e21_V_per_m2": -39.6, "asymmetry": 0.1, "Vzz_axis": "along b"}, "Ge": {"Vzz_1e21_V_per_m2": -2.24, "asymmetry": 0.63, "isotope": "73Ge", "quadrupole_coupling_size_MHz": 10.6, "highest_NQR_line_MHz": 1.71}}}, "structure": {"cell": {"a": 4.464, "b": 4.487, "c": 11.067}, "sites": [["Sr", "1a", 0, 0, 0], ["Sr", "1b", 0, 0.5, 0.2959], ["Sr", "1c", 0.5, 0, 0.5064], ["Sr", "1d", 0.5, 0.5, 0.779], ["Pt", "1a", 0, 0, 0.7176], ["Pt", "1b", 0, 0.5, 0.5736], ["Pt", "1c", 0.5, 0, 0.1933], ["Ge", "1d", 0.5, 0.5, 0.0986]], "relaxed_in": "r²SCAN", "starting_structure": "a calculated one from the Alexandria database"}, "ground_state": {"method": "r²SCAN", "program": "dft", "energy_above_hull_meV_per_atom": 42, "magnetic_order": "none"}, "notes_on_the_results": {"notes": ["By Löwdin's projections in the DFT code, Pt1's d orbitals hold 9.20 electrons, and dxy + dx²−y² − (dxz + dyz)/2 − dz² is −0.04, with z along the axis of Vzz; Pt2's d orbitals hold 9.19 electrons, and dxy + dx²−y² − (dxz + dyz)/2 − dz² is −0.03, with z along the axis of Vzz; Pt3's d orbitals hold 9.10 electrons, and dxy + dx²−y² − (dxz + dyz)/2 − dz² is +0.19, with z along the axis of Vzz. These counts move charge from anions to cations, so they compare only between sites with like neighbours, and to about 0.03 electron. A positive imbalance makes Vzz more positive, but uneven p orbitals, which aren't counted, often outweigh it.", "The gradient at Pt1, Pt2 and Pt3 is what is left of large parts that cancel.", "At Sr1, Sr2, Sr3, Sr4 and Ge, a coarser mesh of k-points may change the gradient by up to a quarter, or by 0.04 × 10²¹ V/m² where it is small.", "We haven't compared a gradient at Pt1, Pt2 and Pt3 with measurement, so the known error doesn't cover it."]}, "run_times": {"this_property": ["r²SCAN single point with electric field gradients (8 atoms, 1,690 k-points): 2.8 min on 4 vCPUs (Intel Xeon).", "r²SCAN single point with electric field gradients on a coarser k-mesh as a check (8 atoms, 840 k-points): 1.8 min on 4 vCPUs (Intel Xeon).", "r²SCAN single point (8 atoms, 384 k-points): 45 s on 4 vCPUs (AMD EPYC).", "Together these used 21 vCPU-minutes."]}}